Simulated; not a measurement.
{"formula": "W2O3(PO4)2", "space_group": "Pnnm", "property": "band gap", "method": {"name": "HSE06, without phonons or spin–orbit coupling, but for the values that name the coupling", "program": "dft", "known_error": "In our tests on 25 oxides of early transition metals to which it gave 2 to 4 eV, HSE06 missed the measured gap, mostly an edge of absorption, by 0.4 eV on average, and was usually too wide."}, "notes": ["HSE06's band edges were sought on its k-mesh, at points where the ground state's bands lie at or near their edges, and where its own levels pointed to a narrower gap. So a place that symmetry doesn't fix is usually taken from those bands, and is only rough.", "The change that spin–orbit coupling makes to the gap is from HSE06 made self-consistent with it.", "Coordinates of k are in the reciprocal axes of the conventional cell."], "caution": "The crystal's structure or ground state is in some doubt; see the notes after the results.", "values": {"band_gap_eV": 3.87, "gap_type": "indirect", "valence_top_at": "zone-boundary point k = (0.5, 0, 0.5)", "conduction_bottom_at": "near k = (0, 0, 0.4)", "least_direct_gap_eV": 3.92, "least_direct_gap_at": "zone-boundary point k = (0.5, 0, 0.5)", "band_gap_with_spin_orbit_eV": 3.84, "least_direct_gap_with_spin_orbit_eV": 3.9}, "structure": {"cell": {"a": 7.652, "b": 7.824, "c": 6.345}, "sites": [["W", "4g", 0.1821, 0.1598, 0], ["P", "4g", 0.3846, 0.7459, 0], ["O", "2a", 0, 0, 0], ["O", "4g", 0.061, 0.3398, 0], ["O", "4g", 0.3314, 0.9299, 0], ["O", "4g", 0.4136, 0.2708, 0], ["O", "8h", 0.1877, 0.1468, 0.3079]], "relaxed_in": "r²SCAN", "starting_structure": "a calculated one from the Materials Project"}, "ground_state": {"method": "r²SCAN", "program": "dft", "energy_above_hull_meV_per_atom": 14, "band_gap_eV": 2.81, "band_gap_with_spin_orbit_eV": 2.78, "magnetic_order": "none"}, "notes_on_the_results": {"notes": ["The remaining notes are on the crystal's structure and ground state.", "The crystal lies 14 meV per atom above another structure of this formula, one from the Materials Project in space group Pnma."]}, "run_times": {"this_property": ["HSE06 single point with band energies, 2 runs (30 atoms): 26 s (3×3×3 k-mesh, bands at 3 k-points) and 30 s (36 k-points, bands at 7 k-points) on 16 vCPUs (AMD EPYC).", "HSE06+SOC single point with band energies (30 atoms, 3×3×3 k-mesh, bands at 3 k-points): 2.0 min on 32 vCPUs (Intel Xeon).", "Together these used 78 vCPU-minutes."]}}